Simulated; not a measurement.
{"formula": "Pd(NO3)2", "space_group": "P2_1/c", "property": "Raman spectrum", "method": {"name": "harmonic modes at Γ, from force constants by displacements in r²SCAN+rVV10, and Born charges and Raman tensors by perturbation theory in r²SCAN, with Placzek's formula for a powder's areas at 532 nm and 300 K, off resonance", "program": "The DFT code, with our own scripts for the modes, their symmetries and their areas", "known_error": "In our tests on 40 insulators, half of 110 measured Raman lines were met within 1.4%, and nine in ten within 7%; the line of largest area was the one that is measured strongest in 8 of 10 crystals (whose spectra we took from memory), and no efficiency was set against a measured one."}, "notes": ["Strongest means of largest area. Widths aren't calculated, and a narrow line may stand taller.", "Only a few kinds of bond are examined in naming a mode's motion, so it may also stretch others.", "The remaining notes are on the crystal's structure and ground state.", "In our tests on compounds of Rh, Ir, Pd, Pt or Au with oxygen or a halogen, the gap in r²SCAN+rVV10 was typically 30 to 50% narrower than HSE06's, which may itself be too wide."], "caution": "Some of these results are doubtful; see the notes after them.", "structure": {"cell": {"a": 4.61, "b": 5.93, "c": 8.138, "beta": 108.53}, "sites": [["Pd", "2a", 0, 0, 0], ["N", "4e", 0.2939, 0.1848, 0.328], ["O", "4e", 0.031, 0.1935, 0.2099], ["O", "4e", 0.3315, 0.1919, 0.9614], ["O", "4e", 0.5015, 0.0684, 0.3171]], "relaxed_in": "r²SCAN+rVV10", "starting_structure": "a calculated one from the Materials Project"}, "values": {"lines_allowed_by_symmetry": 24, "strongest_line_cm-1": 362, "strongest_line_percent_of_area": 31, "strongest_line_efficiency_1e-9_per_cm_per_sr": 590, "total_efficiency_1e-9_per_cm_per_sr": 1900, "lines": [{"frequency_cm-1": 122, "symmetry": "Ag", "area_percent_of_strongest": 2, "kinetic_energy_and_motion": "O 79%, N 21%; shifts NO₃ groups"}, {"frequency_cm-1": 125, "symmetry": "Bg", "area_percent_of_strongest": 7, "kinetic_energy_and_motion": "O 83%, N 17%; shifts NO₃ groups"}, {"frequency_cm-1": 129, "symmetry": "Ag", "area_percent_of_strongest": 27, "kinetic_energy_and_motion": "O 87%; shifts NO₃ groups"}, {"frequency_cm-1": 161, "symmetry": "Ag", "area_percent_of_strongest": 19, "kinetic_energy_and_motion": "O 94%; turns NO₃ groups"}, {"frequency_cm-1": 171, "symmetry": "Bg", "area_percent_of_strongest": 2, "kinetic_energy_and_motion": "O 85%, N 15%; shifts NO₃ groups"}, {"frequency_cm-1": 187, "symmetry": "Bg", "area_percent_of_strongest": 16, "kinetic_energy_and_motion": "O 97%; turns NO₃ groups"}, {"frequency_cm-1": 226, "symmetry": "Bg", "area_percent_of_strongest": "<1", "kinetic_energy_and_motion": "O 91%; turns NO₃ groups"}, {"frequency_cm-1": 245, "symmetry": "Ag", "area_percent_of_strongest": 5, "kinetic_energy_and_motion": "O 92%; turns NO₃ groups"}, {"frequency_cm-1": 254, "symmetry": "Ag", "area_percent_of_strongest": 6, "kinetic_energy_and_motion": "O 84%, N 16%; shifts NO₃ groups"}, {"frequency_cm-1": 289, "symmetry": "Bg", "area_percent_of_strongest": 17, "kinetic_energy_and_motion": "O 78%, N 22%; shifts NO₃ groups"}, {"frequency_cm-1": 346, "symmetry": "Bg", "area_percent_of_strongest": 3, "kinetic_energy_and_motion": "O 94%; turns NO₃ groups"}, {"frequency_cm-1": 362, "symmetry": "Ag", "area_percent_of_strongest": 100, "kinetic_energy_and_motion": "O 95%; turns NO₃ groups"}, {"frequency_cm-1": 744, "symmetry": "Bg", "area_percent_of_strongest": 1, "kinetic_energy_and_motion": "O 95%; bends NO₃ groups"}, {"frequency_cm-1": 752, "symmetry": "Ag", "area_percent_of_strongest": 15, "kinetic_energy_and_motion": "O 63%, N 37%; bends NO₃ groups"}, {"frequency_cm-1": 752, "symmetry": "Bg", "area_percent_of_strongest": "<1", "kinetic_energy_and_motion": "N 77%, O 23%; bends NO₃ groups"}, {"frequency_cm-1": 754, "symmetry": "Ag", "area_percent_of_strongest": 13, "kinetic_energy_and_motion": "O 54%, N 46%; bends NO₃ groups"}, {"frequency_cm-1": 765, "symmetry": "Ag", "area_percent_of_strongest": 5, "kinetic_energy_and_motion": "O 96%; bends NO₃ groups"}, {"frequency_cm-1": 778, "symmetry": "Bg", "area_percent_of_strongest": 1, "kinetic_energy_and_motion": "O 96%; bends NO₃ groups"}, {"frequency_cm-1": 1036, "symmetry": "Bg", "area_percent_of_strongest": 7, "kinetic_energy_and_motion": "O 94%; stretches N–O"}, {"frequency_cm-1": 1037, "symmetry": "Ag", "area_percent_of_strongest": 10, "kinetic_energy_and_motion": "O 93%; stretches N–O"}, {"frequency_cm-1": 1225, "symmetry": "Ag", "area_percent_of_strongest": 16, "kinetic_energy_and_motion": "N 72%, O 28%; stretches N–O antisymmetrically"}, {"frequency_cm-1": 1323, "symmetry": "Bg", "area_percent_of_strongest": 21, "kinetic_energy_and_motion": "N 71%, O 29%; stretches N–O antisymmetrically"}, {"frequency_cm-1": 1540, "symmetry": "Bg", "area_percent_of_strongest": 1, "kinetic_energy_and_motion": "N 65%, O 35%; stretches N–O antisymmetrically"}, {"frequency_cm-1": 1550, "symmetry": "Ag", "area_percent_of_strongest": 24, "kinetic_energy_and_motion": "N 65%, O 35%; stretches N–O antisymmetrically"}], "optical_modes_by_where_symmetry_allows_them": {"Raman": "12Ag + 12Bg", "infrared": "14Au + 13Bu"}, "mean_electronic_permittivity": 3.79}, "ground_state": {"method": "r²SCAN+rVV10", "program": "dft", "energy_above_hull_meV_per_atom": 0, "magnetic_order": "none"}, "notes_on_the_results": {"notes": ["In the vibration at 362 cm⁻¹, with the largest move of an atom taken as 0.1 Å, the first-order changes of length include +0.06 to +0.08 Å for Pd–O (2.01 to 2.02 Å long).", "For the three strongest lines, the sites with at least 15% of the kinetic energy are: O2 (48%), O1 (30%) and O3 (17%) in the Ag line at 362 cm⁻¹; O3 (58%) and O1 (24%) in the Ag line at 129 cm⁻¹; N (65%) and O3 (33%) in the Ag line at 1550 cm⁻¹. An element's sites are numbered in the structure's order.", "With a least direct gap of only 1.85 eV in r²SCAN+rVV10, the Raman strengths are rough, and in our test a gap of 1.2 eV gave ZnO the wrong strongest line. They grow fast as a gap narrows, so any error in the gap shows in them, and a laser of 2.33 eV that is near the real gap, or above it, gives other strengths, by resonance.", "A separate calculation of its harmonic spectrum, by frozen waves, found no imaginary mode at its own wavevectors."]}, "run_times": {"this_property": ["r²SCAN+rVV10 finite-difference Γ-point phonons with their ground state (18 atoms, 72 k-points): 1.8 min on 16 vCPUs (AMD EPYC).", "r²SCAN DFPT permittivity and Born charges with their ground state (18 atoms, 72 k-points, further k-points of its own for the field's response): 14 s on 16 vCPUs (AMD EPYC).", "r²SCAN DFPT Raman tensors and χ⁽²⁾ with their ground state (18 atoms, 60 k-points, further k-points of its own for the field's response): 70 s on 16 vCPUs (AMD EPYC).", "Together these used 51 vCPU-minutes."]}}